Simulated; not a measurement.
{"formula": "Pd3Pt2Cu4", "space_group": "C2/m", "property": "optical response and colour of a metal", "method": {"name": "r²SCAN", "program": "dft", "known_error": "In our tests on 21 metals, its reflectance near 633 nm missed the measured one by 4 percentage points in the median, but by 19 to 28 in copper, TiN and AuAl₂, and in an earlier test by 38 in VN."}, "notes": ["The spectrum is that of independent particles, without local fields or spin–orbit coupling. The free electrons' damping isn't calculated, but taken as 0.1 eV. The transitions between bands are smeared by 0.1 eV, and their lifetimes, which would smooth peaks and dips, are left out.", "A reflectance is a flat surface's at normal incidence, and the colour is that of its mirror reflection in daylight. They and ε are means over polarisations. The film is free-standing and has that mean ε, and the sunlight is AM1.5G. The sphere is far smaller than the wavelength, and a value for a range is a mean over photon energy.", "r²SCAN puts the filled d bands of Cu too high, so any transitions from them begin too low, in a true metal by some tenths of an eV.", "The lowest plasmon is taken as the first energy at which ε₁ rises through zero with an ε₂ under 2, or under 5 if that zero is sharp."], "structure": {"cell": {"a": 8.23, "b": 3.853, "c": 7.98, "beta": 105.17}, "sites": [["Pd", "2a", 0, 0, 0], ["Pd", "4i", 0.3345, 0, 0.4379], ["Pt", "4i", 0.3328, 0, 0.7819], ["Cu", "4i", 0.0001, 0, 0.3325], ["Cu", "4i", 0.3337, 0, 0.1098]], "relaxed_in": "r²SCAN", "starting_structure": "a calculated one from the Alexandria database"}, "values": {"unscreened_plasma_energy_of_free_electrons_eV": 4.8, "least_unscreened_plasma_energy_over_polarisations_eV": 4.26, "polarisation_of_plasmon_and_onset": "in the direction in which the crystal conducts best", "lowest_plasmon_eV": null, "interband_onset_eV": null, "reflectance_percent": {"450 nm": 60, "550 nm": 64, "633 nm": 67, "650 nm": 67}, "permittivity_at_633_nm": {"ε1": -12, "ε2": 21}, "interband_ε2": {"0.5 eV": 80, "0.75 eV": 58, "1 eV": 44, "1.25 eV": 39, "1.5 eV": 29, "2 eV": 20, "3 eV": 11, "5 eV": 5.1}, "plasmonic_quality_−ε1/ε2_at_633_nm": 0.58, "colour_CIELAB": {"L*": 84, "a*": 1, "b*": 4, "C*": 4}, "sunlight_absorbed_by_an_opaque_piece_percent": 31, "daylight_through_a_10_nm_film_percent": 23, "width_of_hyperbolic_range_eV": 0.0, "absorption_of_a_small_sphere_in_water_um2_per_um3": {"400 to 700 nm": 17, "700 to 1350 nm": 3.8}, "mean_interband_ε2_from_800_to_2500_nm": 48}, "ground_state": {"method": "r²SCAN", "program": "dft", "energy_above_hull_meV_per_atom": 20, "magnetic_order": "none"}, "notes_on_the_results": {"notes": ["The free electrons' plasma energy is 4.80 eV (5.2 at 30° from c, 4.9 along b and 4.3 at 45° from a). The plasmon is given for light polarised in the direction in which the crystal conducts best. That polarisation's ε₁ first rises through zero at 7.35 eV, but with an ε₂ of 2.9 that is too damped to count as a plasmon. With such a loss a zero counts only if its width is under a fifth of its energy, and this one's width is 5.49 eV. That polarisation has no plasmon up to 24 eV.", "For light polarised in the direction in which the crystal conducts best, the ε₂ of the transitions between bands is already over 1 at 0.3 eV, the lowest energy that is looked at, so no onset is given.", "At 633 nm, depending on the polarisation, the reflectance runs from 63 to 70%, a contrast of 7 points.", "The absorption of a small sphere of it in water has no strong, clear peak between 0.5 and 5 eV, but rises to 89 μm² per μm³ by 5 eV. The sphere's plasmon needs ε₁ near −3.5 and a small ε₂.", "From 7.36 eV to 7.55 eV, ε₁ is negative for one polarisation and positive for another. But to count as hyperbolic it has to be larger in size than ε₂ in both, and no such range is 0.05 eV wide. Within that stretch it comes nearest at 7.44 eV, where ε is −0.09 + 2.9i at 43° from a and 0.09 + 2.8i at 27° from c."]}, "run_times": {"this_property": ["r²SCAN single point with independent-particle optics (9 atoms, 576 k-points, 144-point k-mesh for the optics, 149 bands, k·p interpolation between the k-points): 65 s on 16 vCPUs (AMD EPYC)."]}}